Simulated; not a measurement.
{"step": "Ni(EtCp)2* → Ni(cyclo[C(CHCH3)CHCHCHCH])(EtCp)* + H*", "abbreviations": {"EtCp": "ethylcyclopentadienyl, C7H9"}, "face": "NiSi₂(111)", "about": "Part of a network of reactions for the thermal atomic layer deposition of NiSi2 on itself. The slab was cut from the crystal at rev-vdW-DF2's lattice (a = 5.437 Å), and is 10.9 Å thick, with its lowest 50% of atoms held and Si outermost. In rev-vdW-DF2 it had the lowest surface energy of 18 endings of 9 low-index faces that aren't polar, each in its smallest cell, at chemical potentials midway between those of the film's equilibria with its two neighbouring solids. In rev-vdW-DF2's tests of this slab with Cl, CO and an adatom, a finer k-mesh than the energies' moved an energy of adsorption by up to 0.02 eV (2.5%), a wider cell (where the site was the same) by 0.009 eV (1.1%), and more held layers by 0.01 eV (1.2%), where the percentages are of those energies' mean size.", "method": "Plane-wave PAW DFT in our DFT code. rev-vdW-DF2 made the structures and vibrations, from starts that learned potentials proposed, and r²SCAN+rVV10, optB88-vdW and RPBE are single points on those structures. optB88-vdW is close kin to rev-vdW-DF2, so their agreement shows little, and RPBE has no dispersion, so it binds large fragments too weakly. A star marks what is adsorbed. Each fragment is alone in its cell on a clean face, where a film that grows is crowded and rough. Energies are electronic, with no zero-point energy unless they say so. The slab is Ni48Si96, with its lowest 72 atoms held, in a cell of 1.54 nm² by 30 Å, with a dipole correction. Its k-mesh is 2×2 shifted for structures and 2×2 shifted for energies, which are extrapolated from a Gaussian smearing of 0.2 eV. Each energy had a search for lower electronic states. rev-vdW-DF2's also tested for a magnet, and the other methods have spin only where it found one. Wavenumbers are with the slab held still, so by the reduced mass the stretch of a bond to one of its atoms is too low, by up to about half where that atom is much the lighter. Reactants and products are each at their lowest found, and apart, from runs that aren't among those timed here. For a metal complex that any cycle doses, a whole silane, H2, O2, O3 and N2O, that is only among the forms in which it lands from the gas. Free molecules and solids were relaxed in rev-vdW-DF2 too, in cells and meshes of their own, and each method has one cutoff for them and the slab. Atoms count as bonded within 1.22 times the sum of their covalent radii plus 0.1 Å, and hollows of different stacking aren't told apart.", "search": "The learned potential PET-MAD began 18 scans and 40 guesses with the bonds half made, and refined the lowest, which it also tried at 24 other places. Another learned potential climbed from 32 copies of the lowest tops. DFT tried 3 of the lowest paths, and a lower one may exist. Moves between sites and conformers are taken to be faster than the step. One calculator jumped between all these structures, which is the likely cause of any warning on its trajectory's energy.", "known_errors": ["Against 15 barriers of small molecules on Ru, Rh, Ir and NiAl, derived from measurements (three are those of functionals that match molecular beams, one of them RPBE), the mean absolute error was 0.41 eV (46% of the mean size) in rev-vdW-DF2, 0.50 (55%) in r²SCAN+rVV10, 0.35 (39%) in optB88-vdW and 0.16 (18%) in RPBE. On average rev-vdW-DF2 put the 7 from the gas 0.56 eV (77%) too low, the 5 splittings on the surface 0.29 eV (31%) too low and the 3 recombinations 0.28 eV (22%) too high. In rev-vdW-DF2, 29 differences between them of over 0.2 eV (0.87 on average) were 58% off, and 86% had the right sign. So rev-vdW-DF2 missed our pass mark (0.2 eV and 25%, with differences under 50% off and 85% right in sign). RPBE met it. Trends between faces are barely tested. No measured case had a halogen, a precursor or a large ligand, or was on Mo or a silicide.", "In all 26 whole reactions that were checked against tabulated enthalpies (of metal halides, carbonyls and RuO₄), all four methods put the way from the gaseous precursor to the film too far uphill, by a mean 1.6 to 1.9 eV a molecule (47% to 57% of the mean size). Their spread doesn't show this error, and how it's shared among the steps is unknown.", "A random 162 steps were searched again on PET-MAD alone, about three times as hard and from another seed. In rev-vdW-DF2 its top was over 0.1 eV lower (about 14% of a typical barrier) in 24, and that much higher in 11. Only 10 of the lower ones were converged saddles that lead to the products, and those were at most 0.5 eV lower.", "As a test of the program alone, VASP made r²SCAN+rVV10 single points on the same structures for 1099 steps of smaller fragments without spin. Its barriers differed from our DFT code's by a mean 0.004 eV (0.6% of their mean size), and by at most 0.03."], "outcome": "The top is a saddle that was converged on DFT's forces, with a negative curvature along its mode. DFT relaxations from its two sides gave the structures before and after it. Those could stop at 0.05 eV/Å, so either may be a shelf and no true minimum.", "top_above_the_reactants_eV": {"rev-vdW-DF2": 0.62, "r²SCAN+rVV10": 0.68, "optB88-vdW": 0.62, "RPBE": 0.62, "range": "0.06 eV, 9% of their mean size (0.06 eV without RPBE)"}, "top_above_the_free_molecule_eV": {"rev-vdW-DF2": -0.94, "r²SCAN+rVV10": -0.78, "optB88-vdW": -1.03, "RPBE": 0.5, "range": "1.53 eV, 188% of their mean size (0.25 eV without RPBE)", "signs": "differ, but only by RPBE's"}, "reaction_energy_eV": {"rev-vdW-DF2": -1.51, "r²SCAN+rVV10": -1.64, "optB88-vdW": -1.59, "RPBE": -0.67, "range": "0.97 eV, 72% of their mean size (0.13 eV without RPBE)", "signs": "agree"}, "rates": {"about": "By transition-state theory, at kT/h over the highest in free energy of the top and the two sides, with no tunnelling, diffusion or count of equivalent paths. Where two fragments meet, a constant is per site, and is to be multiplied by both coverages. The adsorbate's atoms vibrate harmonically on a rigid slab, with imaginary modes and those under 50 cm⁻¹ raised to that, which understates the entropy of what is loosely bound.", "°C": [200, 300, 400], "forward": {"rev-vdW-DF2_zero_point_change_to_the_top_eV": -0.18, "rev-vdW-DF2_prefactor_over_the_top_at_300_°C_per_s": "8.4e+12", "log10_rate_constant_per_s": {"rev-vdW-DF2": [8.2, 9.0, 9.7], "r²SCAN+rVV10": [7.5, 8.5, 9.2], "optB88-vdW": [8.1, 9.0, 9.7], "RPBE": [8.2, 9.1, 9.7], "range": [0.7, 0.6, 0.5], "range_without_RPBE": [0.7, 0.5, 0.5]}}, "backward": {"rev-vdW-DF2_zero_point_change_to_the_top_eV": -0.02, "rev-vdW-DF2_prefactor_over_the_top_at_300_°C_per_s": "3.8e+13", "log10_rate_constant_per_s": {"rev-vdW-DF2": [-8.9, -4.9, -2.1], "r²SCAN+rVV10": [-10.8, -6.6, -3.5], "optB88-vdW": [-9.7, -5.6, -2.7], "RPBE": [0.1, 2.5, 4.2], "range": [10.9, 9.1, 7.7], "range_without_RPBE": [1.9, 1.7, 1.4]}}, "from_the_gas": {"about": "Of an ideal gas that is trapped at every collision, and then either leaves or takes this step, on 15 sites a nm².", "collisions_per_site_and_s_at_10_Pa": [5200.0, 4700.0, 4300.0], "log10_chance_per_collision": {"rev-vdW-DF2": [0.0, 0.0, -0.1], "r²SCAN+rVV10": [0.0, -0.1, -0.6], "optB88-vdW": [0.0, 0.0, 0.0], "RPBE": [-11.5, -10.7, -10.0], "range": [11.5, 10.7, 10.0], "range_without_RPBE": [0.0, 0.1, 0.6]}}}, "in_rev-vdW-DF2": {"apart": {"Ni(EtCp)2*": "C to 1 Si", "Ni(cyclo[C(CHCH3)CHCHCHCH])(EtCp)*": "Ni to 1 Ni and 2 Si; C to 1 Si (×3)", "H*": "H to 1 Si"}, "along_the_path": {"before": {"eV_against_the_top_on_the_structures_mesh": -0.53, "parting_C22–H24_Å": 1.12, "bonded": "C to 1 Si"}, "top": {"eV_against_the_top_on_the_structures_mesh": 0.0, "parting_C22–H24_Å": 1.62, "bonded": "H to 1 Si; C to 1 Si"}, "after": {"eV_against_the_top_on_the_structures_mesh": -0.18, "parting_C22–H24_Å": 2.58, "bonded": "H to 1 Si; C to 1 Si"}}, "at_the_top": {"bonds_to_the_slab_Å": {"H24–Si(s)": [1.61], "C32–Si(s)": [1.98]}, "own_bonds_Å": {"C2–C6": 1.53, "Ni1–C9": 2.09, "C6–C9": 1.5, "Ni1–C10": 2.1, "C9–C10": 1.42, "Ni1–C12": 2.1, "C10–C12": 1.44, "Ni1–C14": 2.15, "C12–C14": 1.43, "Ni1–C16": 2.1, "C9–C16": 1.45, "C14–C16": 1.42, "C18–C22": 1.5, "C22–C25": 1.39, "Ni1–C26": 2.06, "C25–C26": 1.45, "Ni1–C28": 1.94, "C26–C28": 1.43, "Ni1–C30": 2.02, "C28–C30": 1.43, "C25–C32": 1.51, "C30–C32": 1.5}, "bader_charge_e": -0.73, "bader_charges_e": {"Ni1": 0.58, "C2": 0.03, "C6": 0.07, "C9": -0.09, "C10": -0.12, "C12": -0.12, "C14": -0.09, "C16": -0.12, "C18": 0.04, "C22": -0.03, "C25": -0.03, "C26": -0.11, "C28": -0.1, "C30": -0.12, "C32": -0.52}, "work_function_eV": {"clean": 4.74, "with_it": 4.03}, "largest_move_of_a_slab_atom_Å": 0.12, "wavenumbers_cm-1": "633i 27 35 41 49 52 72 93 99 140 144 152 169 180 219 222 249 268 281 304 349 380 417 419 462 491 573 578 594 621 626 638 755 759 761 775 788 812 824 828 846 855 866 883 891 937 943 964 967 1004 1009 1023 1033 1035 1042 1047 1056 1058 1064 1150 1189 1196 1213 1228 1249 1268 1293 1334 1335 1348 1355 1364 1366 1374 1386 1426 1432 1440 1440 1451 1461 1552 2903 2913 2927 2936 2942 2979 3002 3007 3013 3018 3074 3113 3123 3125 3132 3138 3152", "structure_Å": "Ni1 0.00 0.00 4.48; C2 0.84 3.64 3.77; H3 1.81 3.70 4.28; H4 0.63 4.63 3.35; H5 0.94 2.94 2.93; C6 -0.28 3.21 4.72; H7 -0.38 3.98 5.52; H8 -1.24 3.21 4.19; C9 -0.09 1.88 5.39; C10 -1.12 1.05 5.91; H11 -2.19 1.25 5.82; C12 -0.52 -0.10 6.52; H13 -1.05 -0.92 6.98; C14 0.90 0.04 6.44; H15 1.64 -0.67 6.81; C16 1.17 1.23 5.72; H17 2.16 1.60 5.45; C18 -3.80 -1.46 3.84; H19 -4.89 -1.46 3.65; H20 -3.46 -2.50 3.81; H21 -3.64 -1.09 4.87; C22 -3.09 -0.59 2.84; H23 -3.59 0.33 2.53; H24 -3.70 -1.31 1.52; C25 -1.70 -0.59 2.73; C26 -0.78 -1.53 3.34; H27 -1.08 -2.47 3.80; C28 0.57 -1.16 3.05; H29 1.46 -1.78 3.18; C30 0.50 0.17 2.54; H31 1.38 0.75 2.23; C32 -0.87 0.44 2.01; H33 -1.24 1.48 2.16; Si(s) -4.14 -1.58 -0.01; Si(s) -0.86 0.33 0.03"}}, "notes": ["Ni(EtCp)2* is taken as it lands from the gas, with no full bond from its Ni to the slab. A form with one may be much lower, and may be the one in which it lands on another face.", "Whatever has over nine atoms other than H is in a wider cell than the rest. Each energy is taken against its own cell's clean slab."], "run_times": ["a search for a fragment's poses with the learned potential PET-MAD (177 atoms): 1,806 s on 16 vCPUs (AMD EPYC).", "a search for a step's saddles with the learned potential PET-MAD (177 atoms): 2,575 s on 16 vCPUs (AMD EPYC).", "rev-vdW-DF2 search for a saddle and its ends in our DFT code, with the learned potential PET-MAD choosing the steps (177 atoms): 1,796 s on 16 vCPUs (AMD EPYC).", "rev-vdW-DF2 relaxation of a slab in our DFT code (144 atoms): 56 s on 16 vCPUs (AMD EPYC).", "rev-vdW-DF2 single point on a slab in our DFT code, with a search for lower electronic states, 3 runs (144 to 177 atoms): 43 to 545 s each on 16 vCPUs (AMD EPYC, Intel Xeon).", "r²SCAN+rVV10 single point on a slab in our DFT code, with a search for lower electronic states, 2 runs (144 to 177 atoms): 229 to 429 s each on 16 vCPUs (AMD EPYC).", "optB88-vdW single point on a slab in our DFT code, with a search for lower electronic states, 2 runs (144 to 177 atoms): 49 to 74 s each on 16 vCPUs (AMD EPYC).", "RPBE single point on a slab in our DFT code, with a search for lower electronic states, 2 runs (144 to 177 atoms): 35 to 80 s each on 16 vCPUs (AMD EPYC, Intel Xeon).", "searches for saddles and their ends with a learned potential, and not DFT (177 atoms): 12 s on one shared H100.", "rev-vdW-DF2 force constants of an adsorbate by finite differences in our DFT code, 6 runs (177 atoms): 1,029 to 3,963 s each on 16 vCPUs (AMD EPYC, Intel Xeon)."]}